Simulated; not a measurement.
{"formula": "Sr2Nb5O9", "space_group": "P4/mmm", "property": "core-level shift in X-ray photoemission", "of": {"line": "Sr 3d", "reference": "strontium, in space group 225"}, "method": {"name": "r²SCAN without spin–orbit coupling, with a core electron lifted to the Fermi level on one atom in a supercell of 64 atoms, and the valence electrons relaxed (ΔSCF). Our own script subtracts the reference crystal's result", "program": "VASP 6.6.1", "known_error": "In our tests on 43 lines of metals it missed the measured shifts by 0.3 eV on average, and Pd's and Pt's in intermetallics were about 0.6 too high."}, "notes": ["A positive shift is a higher binding energy than the reference's. The initial-state part is from the level's depth in the ground state, and the screening part is positive where the hole is screened less well than in the reference. Satellites, vibrations and surfaces are left out.", "The level's depth is from the crystal's own cell, and the screening part from two runs of the supercell with the same settings, with the hole and without. There the hole's atom is a species of its own, and the others may have softer PAW files.", "The reference was calculated at its measured structure."], "values": {"binding_energy_from_the_fermi_level_eV": 135.1, "binding_energy_shift_eV": 0.9, "initial_state_part_eV": -0.26, "screening_part_eV": 1.16, "counted_from": "the Fermi level", "reference_counted_from": "the Fermi level"}, "structure": {"cell": {"a": 4.15, "c": 12.038}, "sites": [["Sr", "2g", 0, 0, 0.1697], ["Nb", "1c", 0.5, 0.5, 0], ["Nb", "2e", 0, 0.5, 0.5], ["Nb", "2h", 0.5, 0.5, 0.3353], ["O", "1b", 0, 0, 0.5], ["O", "2f", 0, 0.5, 0], ["O", "2h", 0.5, 0.5, 0.1612], ["O", "4i", 0, 0.5, 0.3226]], "relaxed_in": "r²SCAN", "starting_structure": "a measured one from the Crystallography Open Database"}, "ground_state": {"method": "r²SCAN", "program": "our DFT code", "energy_above_hull_meV_per_atom": 17, "magnetic_order": "none"}, "run_times": {"this_property": ["VASP, r²SCAN ground state with its core levels, 2 runs: 19 s (1 atom, 16×16×16 k-mesh) and 2.1 min (16 atoms, 432 k-points) on 16 vCPUs.", "VASP, r²SCAN ΔSCF core-level binding energy from a ground state and a core-hole run, 2 runs: 12 min (64 atoms, 36 k-points) and 13 min (27 atoms, 16 k-points) on 16 vCPUs (Intel Xeon).", "Together these used 7.3 vCPU-hours.", "Its runs, timed or not, include those on its reference."]}}